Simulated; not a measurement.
{"layers_of": "F", "formula": "F", "series": "Only the coverage changes.", "face": "Ru(0001)", "about": "Part of a network of reactions for the thermal atomic layer deposition of Ru on itself. The slab was cut from the crystal at rev-vdW-DF2's lattice (a = 2.711, c = 4.276 Å), and is 6.4 Å thick, with its lowest 50% of atoms held. In rev-vdW-DF2's tests of this slab with Cl, CO and an adatom, a finer k-mesh than the energies' moved an energy of adsorption by up to 0.01 eV (0.5%), a wider cell (where the site was the same) by 0.01 eV (0.6%), and more held layers by 0.07 eV (3.3%), where the percentages are of those energies' mean size.", "method": "Plane-wave PAW DFT in our DFT code. rev-vdW-DF2 made the structures and vibrations, from starts that learned potentials proposed, and r²SCAN+rVV10, optB88-vdW and RPBE are single points on those structures. optB88-vdW is close kin to rev-vdW-DF2, so their agreement shows little. RPBE has no dispersion, so it binds large fragments too weakly, to the slab and to each other. A star marks what is adsorbed. Energies are electronic, with no zero-point energy unless they say so. PET-MAD ran with D3 dispersion. The slab is Ru64, with its lowest 32 atoms held, in a cell of 1.02 nm² by 22.5 Å, with a dipole correction. Its k-mesh is 2×2 shifted for structures and 3×3 shifted for energies, which are extrapolated from a Gaussian smearing of 0.2 eV. Each energy had a search for lower electronic states. rev-vdW-DF2's also tested for a magnet, and the other methods have spin only where it found one. Each layer is the lowest that was found with every copy whole and touching the slab, and with no atom of the slab over about 1.8 Å from its site. It has to repeat with the cell, so an order that doesn't fit is missed. Copies may not come within bonding distance, of about 1.25 single bonds, except by metal, Si or B atoms, or as bare P. Nothing here tests a layer against breaking up, or against a compound of the film.", "known_errors": ["Against 9 binding energies of H, O and small molecules on Ru, Rh and Ir, derived from measurements, the mean absolute error was 0.33 eV (29% of the mean size) in rev-vdW-DF2, 0.49 (43%) in r²SCAN+rVV10, 0.33 (29%) in optB88-vdW and 0.29 (25%) in RPBE. In rev-vdW-DF2, all of them were too strong. RPBE's error is mostly that of NH₃ and two alkanes, which it binds too weakly or not at all. In rev-vdW-DF2, 7 differences between them of over 0.2 eV (0.61 on average) were 25% off, and 100% had the right sign. So rev-vdW-DF2 missed our pass mark (0.2 eV and 25%, with differences under 50% off and 85% right in sign). Trends between faces are barely tested. No measured case had a halogen, a precursor or a large ligand, or was on Mo or a compound.", "Against the 7 densest layers seen in vacuum on Ru and Rh, the mean absolute error was 0.10 of a layer (17% of the mean size) in rev-vdW-DF2, 0.14 (23%) in r²SCAN+rVV10, 0.10 (17%) in optB88-vdW and 0.08 (14%) in RPBE. Ours end where one more molecule binds by under 30 kT, partly at assumed temperatures, and Cl's and Br's were 56% and 31% too dense in rev-vdW-DF2, though slow sticking may limit the measured ones. Against 2 measured falls of binding with coverage on Ru, the mean absolute error was 0.18 eV (41% of the mean size) in rev-vdW-DF2, 0.15 (34%) in r²SCAN+rVV10, 0.18 (40%) in optB88-vdW and 0.07 (16%) in RPBE. So rev-vdW-DF2 met our pass mark (20% in the layers, and 0.2 eV and 50% in the falls). No measured case was of a large ligand, or on Mo or a compound.", "For 42 random fragments and faces, a search twice as long from another seed differed by 0.010 eV a copy on average over 216 counts (4% of their mean change with coverage), and 0.24 at worst, where no atom of the slab had moved by over 0.8 Å. Where one had, it was 0.037 eV a copy on average over 69 counts (11% of their mean change with coverage), and 0.23 at worst.", "In 54 random cases with no spin in the narrower cells, VASP's r²SCAN+rVV10 gave the changes in a copy's mean energy with coverage within 0.011 eV of this program's on average (2.4% of their mean size), and 0.05 eV at worst."], "search": "At each count the learned potential PET-MAD began 64 to 96 relaxations, of ordered and random arrangements and of changes to the lowest. Another learned potential also ranked the lowest, with short anneals. DFT relaxed up to 4 of each count, and a lower one may exist.", "reaction": "½ F2(g) → F*", "how_to_read": "A further copy's energy is the mean for those added since the row before. Structures have z from the clean slab's highest atom. Only the last listed copy vibrates, with everything else still, and it needn't be a typical one.", "clean_face_in_rev-vdW-DF2": {"sides_Å": [[10.84, 0.0], [-5.42, 9.39]], "repeats_of_its_smallest_cell": 16, "work_function_eV": 5.3, "highest_atoms_Å": "Ru 0.01 1.56 -2.06; Ru -1.35 3.91 -2.06; Ru -2.70 6.26 -2.06; Ru -4.06 8.60 -2.06; Ru 2.72 1.56 -2.06; Ru 1.36 3.91 -2.06; Ru 0.01 6.26 -2.06; Ru -1.35 8.60 -2.06; Ru 5.43 1.56 -2.06; Ru 4.07 3.91 -2.06; Ru 2.72 6.26 -2.06; Ru 1.36 8.60 -2.06; Ru 8.14 1.56 -2.06; Ru 6.78 3.91 -2.06; Ru 5.43 6.26 -2.06; Ru 4.07 8.60 -2.06; Ru 1.36 0.78 0.00; Ru 0.00 3.13 0.00; Ru -1.35 5.48 0.00; Ru -2.71 7.82 0.00; Ru 4.07 0.78 0.00; Ru 2.71 3.13 0.00; Ru 1.36 5.48 0.00; Ru 0.00 7.82 0.00; Ru 6.78 0.78 0.00; Ru 5.42 3.13 0.00; Ru 4.07 5.48 0.00; Ru 2.71 7.82 0.00; Ru 9.49 0.78 0.00; Ru 8.13 3.13 0.00; Ru 6.78 5.48 0.00; Ru 5.42 7.82 0.00"}, "layers": [{"copies": 1, "per_nm²": 1.0, "each_further_copy_eV": {"rev-vdW-DF2": -3.1, "r²SCAN+rVV10": -3.36, "optB88-vdW": -3.14, "RPBE": -2.75, "range": "0.61 eV, 20% of their mean size (0.26 eV without RPBE)", "signs": "agree"}, "in_rev-vdW-DF2": {"copies_by_their_bonds": {"F to 3 Ru": 1}, "bonds_to_the_slab_Å": {"F–Ru": "2.25 to 2.27"}, "mean_bader_charge_e": -0.64, "work_function_eV": 5.42, "largest_move_of_a_slab_atom_Å": 0.04, "the_last_copy's_wavenumbers_cm-1": "119 129 350", "structure_Å": "F -5.44 9.40 1.65"}}, {"copies": 4, "per_nm²": 3.9, "each_further_copy_eV": {"rev-vdW-DF2": -3.09, "r²SCAN+rVV10": -3.35, "optB88-vdW": -3.13, "RPBE": -2.75, "range": "0.60 eV, 19% of their mean size (0.26 eV without RPBE)", "signs": "agree"}, "mean_of_all_copies_eV": {"rev-vdW-DF2": -3.09, "r²SCAN+rVV10": -3.35, "optB88-vdW": -3.13, "RPBE": -2.75}, "in_rev-vdW-DF2": {"copies_by_their_bonds": {"F to 3 Ru": 3, "F to 2 Ru": 1}, "bonds_to_the_slab_Å": {"F–Ru": "2.16 to 2.39"}, "to_the_nearest_other_copy_Å": "3.28 to 4.43", "mean_bader_charge_e": -0.63, "work_function_eV": 5.86, "largest_move_of_a_slab_atom_Å": 0.05, "the_last_copy_is_bonded": "F to 3 Ru", "the_last_copy's_wavenumbers_cm-1": "118 131 358", "structure_Å": "F 2.59 4.63 1.65; F 8.08 9.42 1.65; F 4.06 7.56 1.71; F -1.32 2.33 1.64"}}, {"copies": 6, "per_nm²": 5.9, "each_further_copy_eV": {"rev-vdW-DF2": -3.09, "r²SCAN+rVV10": -3.34, "optB88-vdW": -3.12, "RPBE": -2.74, "range": "0.60 eV, 20% of their mean size (0.25 eV without RPBE)", "signs": "agree"}, "mean_of_all_copies_eV": {"rev-vdW-DF2": -3.09, "r²SCAN+rVV10": -3.35, "optB88-vdW": -3.13, "RPBE": -2.75}, "in_rev-vdW-DF2": {"copies_by_their_bonds": {"F to 2 Ru": 4, "F to 3 Ru": 2}, "bonds_to_the_slab_Å": {"F–Ru": "2.15 to 2.35"}, "to_the_nearest_other_copy_Å": "3.23 to 4.26", "mean_bader_charge_e": -0.62, "work_function_eV": 6.26, "largest_move_of_a_slab_atom_Å": 0.07, "the_last_copy_is_bonded": "F to 3 Ru", "the_last_copy's_wavenumbers_cm-1": "126 130 363", "structure_Å": "F -2.40 4.53 1.68; F 0.00 9.87 1.70; F -3.98 -2.40 1.64; F 1.37 -1.92 1.69; F 5.04 4.48 1.68; F -4.07 -7.04 1.64"}}, {"copies": 8, "per_nm²": 7.9, "each_further_copy_eV": {"rev-vdW-DF2": -2.99, "r²SCAN+rVV10": -3.17, "optB88-vdW": -3.0, "RPBE": -2.68, "range": "0.49 eV, 17% of their mean size (0.18 eV without RPBE)", "signs": "agree"}, "mean_of_all_copies_eV": {"rev-vdW-DF2": -3.06, "r²SCAN+rVV10": -3.3, "optB88-vdW": -3.1, "RPBE": -2.73}, "in_rev-vdW-DF2": {"copies_by_their_bonds": {"F to 1 Ru": 4, "F to 3 Ru": 4}, "bonds_to_the_slab_Å": {"F–Ru": "1.91 to 2.24"}, "to_the_nearest_other_copy_Å": "3.14", "mean_bader_charge_e": -0.57, "work_function_eV": 7.07, "largest_move_of_a_slab_atom_Å": 0.05, "the_last_copy_is_bonded": "F to 1 Ru", "the_last_copy's_wavenumbers_cm-1": "100 102 523", "structure_Å": "F 4.06 0.78 1.92; F 9.49 0.78 1.92; F 6.77 2.35 1.61; F 4.06 7.05 1.61; F -1.36 7.05 1.61; F 6.77 5.48 1.92; F 1.35 2.35 1.61; F 1.36 5.48 1.92"}}, {"copies": 10, "per_nm²": 9.8, "each_further_copy_eV": {"rev-vdW-DF2": -2.68, "r²SCAN+rVV10": -2.96, "optB88-vdW": -2.72, "RPBE": -2.23, "range": "0.73 eV, 28% of their mean size (0.28 eV without RPBE)", "signs": "agree"}, "mean_of_all_copies_eV": {"rev-vdW-DF2": -2.99, "r²SCAN+rVV10": -3.23, "optB88-vdW": -3.02, "RPBE": -2.63}, "in_rev-vdW-DF2": {"copies_by_their_bonds": {"F to 3 Ru": 6, "F to 1 Ru": 4}, "bonds_to_the_slab_Å": {"F–Ru": "1.91 to 2.26"}, "to_the_nearest_other_copy_Å": "3.05 to 3.17", "mean_bader_charge_e": -0.57, "work_function_eV": 7.27, "largest_move_of_a_slab_atom_Å": 0.08, "the_last_copy_is_bonded": "F to 3 Ru", "the_last_copy's_wavenumbers_cm-1": "159 190 340", "structure_Å": "F 4.07 0.79 1.90; F -1.27 7.10 1.63; F 6.70 2.31 1.61; F 9.48 0.78 1.90; F 1.36 5.49 1.90; F 3.99 7.01 1.61; F -1.30 3.92 1.48; F 1.44 2.41 1.63; F 6.77 5.47 1.90; F -4.02 8.61 1.48"}}, {"copies": 12, "per_nm²": 11.8, "each_further_copy_eV": {"rev-vdW-DF2": -2.54, "r²SCAN+rVV10": -2.77, "optB88-vdW": -2.59, "RPBE": -2.09, "range": "0.68 eV, 27% of their mean size (0.23 eV without RPBE)", "signs": "agree"}, "mean_of_all_copies_eV": {"rev-vdW-DF2": -2.91, "r²SCAN+rVV10": -3.16, "optB88-vdW": -2.95, "RPBE": -2.54}, "in_rev-vdW-DF2": {"copies_by_their_bonds": {"F to 3 Ru": 8, "F to 1 Ru": 4}, "bonds_to_the_slab_Å": {"F–Ru": "1.90 to 2.25"}, "to_the_nearest_other_copy_Å": "3.04 to 3.12", "mean_bader_charge_e": -0.56, "work_function_eV": 7.5, "largest_move_of_a_slab_atom_Å": 0.09, "the_last_copy_is_bonded": "F to 3 Ru", "the_last_copy's_wavenumbers_cm-1": "150 183 346", "structure_Å": "F 1.35 2.35 1.61; F 1.36 5.47 1.89; F 6.78 5.47 1.89; F 9.49 0.78 1.89; F 1.42 8.56 1.52; F 4.13 3.87 1.52; F -4.00 8.57 1.51; F 4.06 7.05 1.62; F 4.07 0.78 1.89; F 6.77 2.35 1.61; F -1.36 7.04 1.61; F -1.29 3.87 1.51"}}, {"copies": 16, "per_nm²": 15.7, "each_further_copy_eV": {"rev-vdW-DF2": -1.93, "r²SCAN+rVV10": -2.1, "optB88-vdW": -1.94, "RPBE": -1.4, "range": "0.70 eV, 38% of their mean size (0.17 eV without RPBE)", "signs": "agree"}, "mean_of_all_copies_eV": {"rev-vdW-DF2": -2.67, "r²SCAN+rVV10": -2.89, "optB88-vdW": -2.7, "RPBE": -2.25}, "in_rev-vdW-DF2": {"copies_by_their_bonds": {"F to 2 Ru": 8, "F to 1 Ru": 8}, "bonds_to_the_slab_Å": {"F–Ru": "1.87 to 2.07"}, "to_the_nearest_other_copy_Å": "2.45 to 2.49", "mean_bader_charge_e": -0.49, "work_function_eV": 8.29, "largest_move_of_a_slab_atom_Å": 0.14, "the_last_copy_is_bonded": "F to 1 Ru", "the_last_copy's_wavenumbers_cm-1": "195 231 570", "structure_Å": "F 4.85 9.05 1.68; F 4.08 5.47 1.84; F 2.08 -0.37 1.69; F -2.06 6.63 1.53; F 2.70 7.82 1.83; F 5.41 3.13 1.83; F -0.63 4.33 1.69; F 0.65 1.94 1.53; F 8.91 2.02 1.53; F 1.48 5.55 1.85; F 6.79 0.78 1.84; F 2.78 3.18 1.85; F 7.56 4.36 1.68; F 6.20 6.72 1.53; F 4.19 0.86 1.85; F 0.07 7.87 1.85"}}, {"copies": 20, "per_nm²": 19.6, "each_further_copy_eV": {"rev-vdW-DF2": -0.28, "r²SCAN+rVV10": -0.62, "optB88-vdW": -0.3, "RPBE": 0.45, "range": "1.07 eV, 259% of their mean size (0.34 eV without RPBE)", "signs": "differ, but only by RPBE's"}, "mean_of_all_copies_eV": {"rev-vdW-DF2": -2.19, "r²SCAN+rVV10": -2.44, "optB88-vdW": -2.22, "RPBE": -1.71}, "in_rev-vdW-DF2": {"copies_by_their_bonds": {"F to 2 Ru": 12, "F to 1 Ru": 7, "F to 3 Ru": 1}, "bonds_to_the_slab_Å": {"F–Ru": "1.85 to 2.08"}, "to_the_nearest_other_copy_Å": "2.18 to 2.38", "mean_bader_charge_e": -0.47, "work_function_eV": 8.19, "largest_move_of_a_slab_atom_Å": 0.26, "the_last_copy_is_bonded": "F to 1 Ru", "the_last_copy's_wavenumbers_cm-1": "271 313 561", "structure_Å": "F 5.63 7.70 1.77; F -2.07 4.45 1.70; F 6.74 3.17 1.70; F 4.65 4.46 1.67; F -2.87 7.78 1.78; F 3.66 6.62 1.64; F -0.82 6.61 1.70; F 8.85 1.98 1.68; F 4.68 1.99 1.66; F 0.00 4.69 0.88; F 0.16 0.56 1.64; F 2.53 0.79 1.67; F 1.79 5.43 1.89; F -0.73 9.01 1.70; F 3.41 8.99 1.70; F 0.26 2.77 1.89; F 1.36 7.78 1.68; F 2.59 3.20 1.79; F 6.77 0.79 1.76; F -4.11 5.64 1.78"}}, {"copies": 22, "per_nm²": 21.6, "each_further_copy_eV": {"rev-vdW-DF2": 0.88, "r²SCAN+rVV10": 0.66, "optB88-vdW": 0.89, "RPBE": 1.58, "range": "0.92 eV, 92% of their mean size (0.23 eV without RPBE)", "signs": "agree"}, "mean_of_all_copies_eV": {"rev-vdW-DF2": -1.91, "r²SCAN+rVV10": -2.16, "optB88-vdW": -1.94, "RPBE": -1.41}, "in_rev-vdW-DF2": {"copies_by_their_bonds": {"F to 1 Ru": 13, "F to 2 Ru": 5, "F to 3 Ru": 4}, "bonds_to_the_slab_Å": {"F–Ru": "1.85 to 2.12"}, "to_the_nearest_other_copy_Å": "2.13 to 2.30", "mean_bader_charge_e": -0.45, "work_function_eV": 8.57, "largest_move_of_a_slab_atom_Å": 0.61, "the_last_copy_is_bonded": "F to 3 Ru", "the_last_copy's_wavenumbers_cm-1": "375 462 530", "structure_Å": "F 4.91 7.92 1.86; F -0.56 2.61 2.32; F 0.30 7.43 1.87; F 5.66 2.29 2.00; F -0.47 4.78 1.72; F 5.37 0.08 0.99; F 6.01 4.37 1.37; F -4.02 8.48 1.01; F 1.63 3.29 1.75; F 2.63 7.82 1.76; F 7.28 0.57 1.87; F 6.69 6.38 1.94; F 1.15 1.03 1.96; F 1.70 5.59 1.75; F 3.48 1.73 1.98; F 4.04 5.88 1.91; F 8.04 2.68 1.95; F -1.86 6.68 1.68; F -2.04 8.93 1.64; F 3.85 3.82 1.10; F 4.10 9.97 1.78; F -2.66 4.68 1.03"}}, {"copies": 24, "per_nm²": 23.6, "each_further_copy_eV": {"rev-vdW-DF2": 2.52, "r²SCAN+rVV10": 2.21, "optB88-vdW": 2.55, "RPBE": 3.38, "range": "1.17 eV, 44% of their mean size (0.34 eV without RPBE)", "signs": "agree"}, "mean_of_all_copies_eV": {"rev-vdW-DF2": -1.54, "r²SCAN+rVV10": -1.79, "optB88-vdW": -1.56, "RPBE": -1.02}, "in_rev-vdW-DF2": {"copies_by_their_bonds": {"F to 1 Ru": 15, "F to 3 Ru": 7, "F to 2 Ru": 2}, "bonds_to_the_slab_Å": {"F–Ru": "1.86 to 2.17"}, "to_the_nearest_other_copy_Å": "2.07 to 2.25", "mean_bader_charge_e": -0.45, "work_function_eV": 8.67, "largest_move_of_a_slab_atom_Å": 0.53, "the_last_copy_is_bonded": "F to 2 Ru", "the_last_copy's_wavenumbers_cm-1": "344 408 474", "structure_Å": "F 1.02 4.57 1.83; F 1.45 2.63 1.00; F 7.82 4.68 1.33; F 9.00 0.47 1.96; F 1.65 0.69 2.01; F -1.52 6.93 0.91; F 5.62 8.45 1.84; F 0.52 7.03 1.90; F 5.81 3.78 1.83; F 3.35 3.32 1.85; F 2.48 5.97 1.10; F 6.78 0.36 1.90; F 6.40 6.25 1.93; F 5.46 1.80 1.07; F 2.53 7.96 2.02; F 3.67 1.12 2.08; F -2.97 8.06 1.91; F 4.31 5.27 2.05; F -0.62 8.86 1.35; F 4.24 7.15 0.98; F -0.13 1.26 1.08; F -1.04 5.20 2.00; F 7.59 2.44 2.18; F -1.09 3.03 1.74"}}], "denser_layers": "The search stopped once further copies bound over 3.5 eV more weakly than a lone one on PET-MAD. Beyond 20 in the cell further copies bind over 3.5 eV more weakly than a lone one in rev-vdW-DF2, so those rows are forced packings. A real layer may saturate well before that.", "lower_structures": ["In rev-vdW-DF2, with 22 in the cell, a start in which one of the slab's atoms left its site ended 1.12 eV a cell lower, so that layer is at best metastable."], "whether_the_methods_agree_on_further_copies": {"margin_eV": 0.05, "on_each_member's_sign": {"agree": 9, "disagree": 1}, "on_each_pair's_order": {"agree": 42, "disagree": 0, "too_close_to_tell": 3}}, "run_times": ["a search for a fragment's layers with the learned potential PET-MAD (88 atoms): 1,569 s on 16 vCPUs (AMD EPYC).", "anneals by molecular dynamics, and relaxations with a learned potential, and not DFT, 10 runs (65 to 88 atoms): 100 to 189 s each on one shared H100.", "relaxations with a learned potential, and not DFT, 10 runs (65 to 88 atoms): 1 to 2 s each on one shared H100.", "rev-vdW-DF2 relaxation of a slab in our DFT code, 40 runs (64 to 88 atoms): 25 to 118 s each on 16 vCPUs (AMD EPYC).", "rev-vdW-DF2 single point on a slab in our DFT code, with a search for lower electronic states, 12 runs (64 to 88 atoms): 16 to 321 s each on 16 vCPUs (AMD EPYC).", "r²SCAN+rVV10 single point on a slab in our DFT code, with a search for lower electronic states, 11 runs (64 to 88 atoms): 95 to 163 s each on 16 vCPUs (AMD EPYC).", "optB88-vdW single point on a slab in our DFT code, with a search for lower electronic states, 11 runs (64 to 88 atoms): 32 to 76 s each on 16 vCPUs (AMD EPYC).", "RPBE single point on a slab in our DFT code, with a search for lower electronic states, 11 runs (64 to 88 atoms): 24 to 47 s each on 16 vCPUs (AMD EPYC).", "rev-vdW-DF2 force constants of an adsorbate by finite differences in our DFT code, 10 runs (65 to 88 atoms): 59 to 98 s each on 16 vCPUs (AMD EPYC)."]}